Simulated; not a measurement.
{"formula": "Li2MgNpS4", "space_group": "P2/m", "property": "Mössbauer parameters", "of": {"nucleus": "237Np"}, "method": {"name": "r²SCAN", "program": "dft", "known_error": "In our tests its isomer shifts missed 6 measured ones by 6 mm/s on average, of a range of 92."}, "notes": ["The parameters are for atoms at rest. They are calculated with harder PAW data than usual. Velocities are for the γ ray of 59.54 keV. The coupling is eQVzz, for the ground level's tabulated quadrupole moment Q of +3886 mb (Stone, IAEA, INDC(NDS)-0833, 2021).", "The isomer shift is against NpAl₂, from the density at the nucleus by a straight line that is fitted to the measured shifts of 6 sites. So few sites, of which only one is in a metal, make the known error itself unsure. The one of Np(VI) was missed by 16 mm/s when it was left out of the fit. We haven't compared this nucleus's calculated couplings with measured ones.", "Spin–orbit coupling is left out, which can move the gradients at and beside Np. In our tests it moved some heavy elements' by next to nothing, and Bi's in Bi₂Se₃ by over half.", "The gradients are those of the magnetic state, whose order, uneven filling of the orbitals or slight distortion can give a site a gradient or an asymmetry that the structure's symmetry forbids.", "The remaining notes are on the crystal's structure and ground state.", "A partly filled 5f shell has several states in r²SCAN, and a calculation can end in one that is up to 0.1 eV per atom above the lowest, with another gap and another ranking of the magnetic orders.", "The ground state's moments on neptunium are the spins alone, without the orbital moments that spin–orbit coupling brings. The real moments on neptunium, and their order, may be quite different, or they may vanish.", "r²SCAN puts the filled 5f levels of neptunium too high and the empty ones too low, so the real gap may be much wider than r²SCAN's.", "r²SCAN can choose the wrong magnetic order, or give one to a crystal that really has none."], "structure": {"cell": {"a": 6.502, "b": 3.869, "c": 6.497, "beta": 108.89}, "sites": [["Li", "1a", 0, 0, 0], ["Li", "1e", 0.5, 0.5, 0], ["Mg", "1f", 0, 0.5, 0.5], ["Np", "1g", 0.5, 0, 0.5], ["S", "2m", 0.2404, 0, 0.7394], ["S", "2n", 0.2475, 0.5, 0.2492]], "relaxed_in": "r²SCAN", "starting_structure": "a calculated one from the Alexandria database"}, "values": {"sites": {"Np": {"isomer_shift_mm_per_s": -5, "quadrupole_coupling_mm_per_s": null}}}, "ground_state": {"method": "r²SCAN", "program": "dft", "energy_above_hull_meV_per_atom": 5, "magnetic_order": "antiferromagnetic"}, "notes_on_the_results": {"notes": ["At Np the calculation gives a quadrupole coupling eQVzz of ±10.88 mm/s, from Vzz = ±5.56 and η = 0.99, with Vzz in 10²¹ V/m².", "No quadrupole coupling is given as a value, since the f shell may be partly filled, and this calculation can't be relied on for which of its orbitals are filled.", "No hyperfine field is given, since at Np it usually comes mostly from the 5f electrons' orbital moment, which needs spin–orbit coupling."]}, "run_times": {"this_property": ["r²SCAN single point with electric field gradients (16 atoms, 120 k-points, spin-polarised, 800 eV cutoff): 90 s on 16 vCPUs (Intel Xeon)."]}}